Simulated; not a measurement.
{"molecule": "GaH2(NEtMe)", "what": "The cross section and rate for the ionisation of (ethylmethylamido)dihydridogallium by electrons, with its polarisability, in the gas", "formula": "C3H10GaN", "ligands": {"NEtMe": "ethylmethylamido"}, "about": "Each species is calculated as one molecule in vacuum, in its lowest form found. Molecules are chosen to fill series, and some have never been made.", "series": ["The ions of MH2(NEtMe), in the gas", "The ions of Ga(NEtMe)X2, in the gas", "The ions of GaH2X, in the gas", "The ions of GaH₃₋ₙ(NEtMe)ₙ, in the gas"], "method": {"structure": "The lowest form found of the neutral, a singlet, from starts that the learned potential OrbMol-v2 proposed. It was relaxed in ωB97X-D3(BJ), in PySCF.", "cross_section": "The binary-encounter-Bethe (BEB) model of Kim and Rudd (Phys. Rev. A 50, 3954), a formula with no fitted constant, on the binding and kinetic energies of Hartree–Fock orbitals from PySCF 2.15.1. Those are in def2-TZVP. The level with the largest share (99%) of the orbital that ωB97X-D3(BJ)'s ion lacks is moved to ωB97M-V's vertical ionisation energy, as is any that lies above that, and the others keep Hartree–Fock's energies, which are often too deep. The rates depend strongly on those levels, so they're rougher than the peak. It's the total over all the ions that a collision gives, but leaves out excitation followed by autoionisation. Orbitals of like energies are listed together. Atoms beyond Ne have that basis uncontracted, and SBKJC core potentials, after Huo and Kim (Chem. Phys. Lett. 319, 576). Ionisation from those cores is left out.", "on_G₀W₀'s_levels": "The same sum, on ωB97X-D3(BJ)'s orbitals in that basis, with their binding energies from PySCF's G₀W₀ (density-fitted, by analytic continuation), and with no level moved. Each estimates a band of the photoelectron spectrum, without spin–orbit coupling, though beyond about 20 eV a real band often breaks up into satellites. Levels that DFT puts deeper than 40 eV only keep DFT's energies, and are marked so. A level's make-up is Löwdin's, in the free atoms' orbitals.", "dipole_and_polarisability": "ωB97M-V without its VV10 term, in PySCF, with all electrons in x2c-TZVPPall and diffuse functions. The polarisability is the electronic part alone, from the dipole in small static fields."}, "checks_against_measurements": ["On 13 measured peak cross sections of main-group molecules (etchants, CO2 and halides of Si, Ga, Ge and Sn), BEB on Hartree–Fock's levels is off by a mean of 1.54 Å² (20.6%), and it misses the limits that were set beforehand (20% in values, 50% in their differences, and 85% of those with the right sign). Its mean signed error is -9.8%, and its largest is 3.71 Å². Its differences between related molecules are 38% off, and 10 of the 11 that are clearly not zero have the right sign. On those 13, BEB on G₀W₀'s levels is off by 22.7%, and misses the limits too. On 7 more (alcohols, oxides of nitrogen and C2H2), which are too few to judge, the two are off by 12.5% and 20.6%, or 16.1% and 19.5% with a rough value for SiMe4.", "The rates, and the cross sections away from the peak, aren't checked.", "On 240 measured photoelectron bands up to 20 eV, of 50 small closed-shell molecules with no metal (matched in order), G₀W₀ is off by a mean of 0.24 eV (1.6%) and at most 1.0 eV, which passes the limit of 3% that was set beforehand. On 58 measured first bands of closed shells, many with heavy atoms, G₀W₀ is off by a mean of 0.15 eV (1.3%) and at most 0.5 eV, which passes the limit of 3% that was set beforehand. Radicals' aren't checked.", "On 16 measured polarisabilities (of hydrides, halides, three metallocenes and OsO4), ωB97M-V is off by a mean of 0.31 Å³ (3.6%), which passes the limit of 6% that was set beforehand, as do its trends. It had no case like this one, so this counts as unchecked."], "vertical_ionisation_energy_eV": {"ωB97M-V": 8.21, "PBE0-D3(BJ)": 8.09, "r²SCAN-D4": 8.05, "B2GP-PLYP-D3(BJ)": 8.24, "CCSD(T)": 8.33}, "Hartree–Fock_orbitals_[binding_eV,kinetic_eV,electrons]": [[9.3, 41.8, 2, "moved to the ionisation energy"], [11.5, 22.2, 2], [11.9, 39.9, 2], [13.1, 31.8, 2], [13.8, 31.1, 2], [14.5, 28.2, 4], [15.6, 26.1, 2], [15.9, 30.3, 2], [16.9, 28.7, 2], [17.9, 27.4, 2], [21.5, 39.2, 2], [24.4, 39.0, 2], [27.1, 39.0, 2], [31.1, 246.6, 2], [31.5, 349.6, 8], [32.6, 146.8, 2], [122.7, 166.8, 6], [178.7, 88.6, 2], [305.7, 436.0, 6], [422.7, 601.9, 2]], "BEB_cross_section_Å²": {"10 eV": 0.322, "12 eV": 0.726, "15 eV": 1.99, "20 eV": 5.04, "30 eV": 9.52, "50 eV": 13.3, "70 eV": 14.1, "100 eV": 13.8, "200 eV": 11.1, "500 eV": 6.67, "1000 eV": 4.13}, "its_peak": {"eV": 75, "Å²": 14.1}, "BEB_rate_coefficient_for_Maxwellian_electrons_m³_per_s": {"kT = 2 eV": {"value": 4.5e-16, "with_the_methods'_highest_and_lowest_ionisation_energies": [4.3e-16, 4.9e-16]}, "kT = 3 eV": {"value": 3.1e-15, "with_the_methods'_highest_and_lowest_ionisation_energies": [3e-15, 3.3e-15]}, "kT = 5 eV": {"value": 1.9e-14, "with_the_methods'_highest_and_lowest_ionisation_energies": [1.9e-14, 1.9e-14]}, "kT = 10 eV": {"value": 9.7e-14, "with_the_methods'_highest_and_lowest_ionisation_energies": [9.6e-14, 9.8e-14]}}, "on_G₀W₀'s_levels": {"G₀W₀_levels_[binding_eV,kinetic_eV,electrons,make-up]": [[8.5, 43.0, 2, "66% N 2p"], [11.1, 25.1, 2, "61% H 1s, 31% Ga 4p"], [11.2, 42.6, 2, "32% N 2p, 31% H 1s"], [12.5, 32.6, 2, "47% C 2p, 40% H 1s"], [13.0, 32.1, 2, "58% C 2p, 33% H 1s"], [13.8, 29.8, 4, "54% C 2p, 34% H 1s"], [14.8, 25.5, 2, "39% C 2p, 35% H 1s"], [14.8, 31.7, 2, "53% C 2p, 21% H 1s"], [15.7, 29.9, 2, "54% C 2p, 22% H 1s"], [16.6, 28.5, 2, "36% C 2p, 23% H 1s"], [19.3, 42.6, 2, "30% H 1s, 24% C 2p"], [21.7, 43.9, 2, "37% C 2s, 30% H 1s"], [23.8, 54.6, 2, "50% C 2s, 26% H 1s"], [25.8, 343.4, 10, "97% Ga 3d"], [27.5, 58.9, 2, "41% N 2s, 25% C 2s"], [104.9, 165.6, 6, "100% Ga 3p", "DFT's"], [155.7, 87.9, 2, "99% Ga 3s", "DFT's"], [279.8, 435.5, 6, "99% C 1s", "DFT's"], [391.8, 601.4, 2, "100% N 1s", "DFT's"]], "BEB_cross_section_Å²": {"10 eV": 0.243, "12 eV": 0.736, "15 eV": 2.26, "20 eV": 5.71, "30 eV": 10.6, "50 eV": 14.5, "70 eV": 15.4, "100 eV": 15.0, "200 eV": 12.0, "500 eV": 7.27, "1000 eV": 4.5}, "its_peak": {"eV": 74, "Å²": 15.4}, "BEB_rate_coefficient_for_Maxwellian_electrons_m³_per_s": {"kT = 2 eV": 4.4e-16, "kT = 3 eV": 3.3e-15, "kT = 5 eV": 2.1e-14, "kT = 10 eV": 1.1e-13}, "agreement": "Its first level, at 8.51 eV, is 4% above ωB97M-V's vertical ionisation energy. Its peak is 9% above that on Hartree–Fock's levels, and its rate at kT = 3 eV is 7% above theirs."}, "in_ωB97M-V": {"dipole_moment_D": 0.71, "mean_polarisability_Å³": 11.8}, "atoms_in_ωB97X-D3(BJ)_Å": "Ga 0.000 0.000 0.000; H -0.215 0.028 -1.547; H -0.628 -1.015 1.008; C 2.807 0.996 2.496; C 1.371 1.368 2.125; N 1.080 1.282 0.701; C 1.724 2.298 -0.110; H 3.034 -0.034 2.177; H 3.540 1.668 2.022; H 2.956 1.061 3.587; H 1.155 2.394 2.484; H 0.678 0.699 2.662; H 1.397 2.214 -1.157; H 2.826 2.215 -0.101; H 1.467 3.316 0.244", "run_times": ["ωB97X-D3(BJ) relaxations of a neutral species, with its vibrations, and its single points in four functionals and with spin–orbit coupling, and its ions at that structure, its Hartree–Fock orbitals and its dipole in small fields, in PySCF (15 atoms): 514 s on 4 vCPUs (AMD EPYC).", "ωB97X-D3(BJ) single points of a neutral and its cation, with the neutral's Hartree–Fock orbitals and G0W0 levels, in PySCF (15 atoms): 115 s on 4 vCPUs (AMD EPYC)."]}